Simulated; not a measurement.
{"series": "recombinative desorption, as the site's atoms change (reaction: I* + H* → HI(g); crystal: Ge; face: (110); cover of the other sites: H; site: two bonded surface atoms)", "what_changes": "the site's atoms", "about": "These values are gathered from the members' own records, and the series may have further members that aren't given here. A pair of members is compared in the methods that have both. The methods disagree on it if two put it in opposite orders, each by more than any stated margin, and it's otherwise too close to tell if one is within that margin. Signs are counted likewise. A percentage is null where the mean size is within the margin. Agreement between methods doesn't show that they're right.", "quantities": [{"quantity": "the barrier from the lowest earlier minimum on the surface to the saddle, in eV", "methods_and_checks": ["Plane-wave PAW DFT on slabs in the DFT code, with no zero-point terms. A learned potential proposed the structures, r²SCAN+rVV10 converged them, and any other method is a single point on those. This sort of step missed our check against measurements. Against 6 measured barriers to the desorption of H₂ from Si, Ge and diamond, and of HCl and HBr from Ge, with zero-point terms added and the lowest of our mechanisms for each, r²SCAN+rVV10 was off by 0.33 eV on average (15% of their mean size), and too high in 4. On the same structures the error was 0.34 eV (15%) in HSE06-D3(BJ), 0.43 eV (19%) in rev-vdW-DF2, 0.49 eV (21%) in RPBE. Of 8 differences over 0.3 eV between those cases, r²SCAN+rVV10 had the right sign in 8, and was off by 0.63 eV (39%) on average. Most of the references rest on desorption peaks with an assumed prefactor, and are uncertain by about 15%. The largest misses, on diamond, are each for one mechanism. RPBE has no dispersion term, so can put a state that dispersion binds, as it does a large adsorbed molecule, far too high. The methods' agreement is therefore also counted without it. A value “on a cluster” is a hybrid's on the slab, corrected to the named method on a cluster that is cut from it, and so isn't independent of that hybrid's."], "members": [{"member": "at two bonded surface atoms (Ge–I and Ge–H)", "r²SCAN+rVV10": 2.01, "CCSD(T) on a cluster": 2.1, "HSE06-D3(BJ)": 2.02, "rev-vdW-DF2": 1.67, "RPBE": 1.68, "ωB97M-V on a cluster": 2.12}, {"member": "at two bonded surface atoms (Ge–I and Sn–H)", "r²SCAN+rVV10": 1.6, "CCSD(T) on a cluster": 1.75, "HSE06-D3(BJ)": 1.65, "rev-vdW-DF2": 1.29, "RPBE": 1.29, "ωB97M-V on a cluster": 1.85}], "agreement": {"margin": 0.03, "all methods but CCSD(T) on a cluster and RPBE and ωB97M-V on a cluster": {"on_each_member's_sign": {"agree": 2, "disagree": 0}, "on_each_pair's_order": {"agree": 1, "disagree": 0}}, "all methods": {"on_each_member's_sign": {"agree": 2, "disagree": 0}, "on_each_pair's_order": {"agree": 1, "disagree": 0}}, "HSE06-D3(BJ) against r²SCAN+rVV10": {"on_each_member's_sign": {"agree": 2, "disagree": 0}, "on_each_pair's_order": {"agree": 1, "disagree": 0}, "mean_difference": 0.03, "mean_absolute_difference_as_percent_of_the_mean_size": 1.7, "mean_absolute_difference_in_changes_between_members_as_percent_of_their_mean_size": 9.8}, "rev-vdW-DF2 against r²SCAN+rVV10": {"on_each_member's_sign": {"agree": 2, "disagree": 0}, "on_each_pair's_order": {"agree": 1, "disagree": 0}, "mean_difference": -0.325, "mean_absolute_difference_as_percent_of_the_mean_size": 18.0, "mean_absolute_difference_in_changes_between_members_as_percent_of_their_mean_size": 7.3}, "CCSD(T) on a cluster against r²SCAN+rVV10": {"on_each_member's_sign": {"agree": 2, "disagree": 0}, "on_each_pair's_order": {"agree": 1, "disagree": 0}, "mean_difference": 0.12, "mean_absolute_difference_as_percent_of_the_mean_size": 6.6, "mean_absolute_difference_in_changes_between_members_as_percent_of_their_mean_size": 14.6}, "RPBE against r²SCAN+rVV10": {"on_each_member's_sign": {"agree": 2, "disagree": 0}, "on_each_pair's_order": {"agree": 1, "disagree": 0}, "mean_difference": -0.32, "mean_absolute_difference_as_percent_of_the_mean_size": 17.7, "mean_absolute_difference_in_changes_between_members_as_percent_of_their_mean_size": 4.9}, "ωB97M-V on a cluster against r²SCAN+rVV10": {"on_each_member's_sign": {"agree": 2, "disagree": 0}, "on_each_pair's_order": {"agree": 1, "disagree": 0}, "mean_difference": 0.18, "mean_absolute_difference_as_percent_of_the_mean_size": 10.0, "mean_absolute_difference_in_changes_between_members_as_percent_of_their_mean_size": 34.1}}}, {"quantity": "the largest rise on the whole way from the reactants to the products, any desorption included, in eV", "methods_and_checks": ["Plane-wave PAW DFT on slabs in the DFT code, with no zero-point terms. A learned potential proposed the structures, r²SCAN+rVV10 converged them, and any other method is a single point on those. This sort of step missed our check against measurements. Against 6 measured barriers to the desorption of H₂ from Si, Ge and diamond, and of HCl and HBr from Ge, with zero-point terms added and the lowest of our mechanisms for each, r²SCAN+rVV10 was off by 0.33 eV on average (15% of their mean size), and too high in 4. On the same structures the error was 0.34 eV (15%) in HSE06-D3(BJ), 0.43 eV (19%) in rev-vdW-DF2, 0.49 eV (21%) in RPBE. Of 8 differences over 0.3 eV between those cases, r²SCAN+rVV10 had the right sign in 8, and was off by 0.63 eV (39%) on average. Most of the references rest on desorption peaks with an assumed prefactor, and are uncertain by about 15%. The largest misses, on diamond, are each for one mechanism. RPBE has no dispersion term, so can put a state that dispersion binds, as it does a large adsorbed molecule, far too high. The methods' agreement is therefore also counted without it. A value “on a cluster” is a hybrid's on the slab, corrected to the named method on a cluster that is cut from it, and so isn't independent of that hybrid's."], "members": [{"member": "at two bonded surface atoms (Ge–I and Ge–H)", "r²SCAN+rVV10": 2.4, "CCSD(T) on a cluster": 2.5, "HSE06-D3(BJ)": 2.52, "rev-vdW-DF2": 1.96, "RPBE": 1.68, "ωB97M-V on a cluster": 2.52}, {"member": "at two bonded surface atoms (Ge–I and Sn–H)", "r²SCAN+rVV10": 1.93, "CCSD(T) on a cluster": 2.01, "HSE06-D3(BJ)": 2.08, "rev-vdW-DF2": 1.5, "RPBE": 1.29, "ωB97M-V on a cluster": 2.12}], "agreement": {"margin": 0.03, "all methods but CCSD(T) on a cluster and RPBE and ωB97M-V on a cluster": {"on_each_member's_sign": {"agree": 2, "disagree": 0}, "on_each_pair's_order": {"agree": 1, "disagree": 0}}, "all methods": {"on_each_member's_sign": {"agree": 2, "disagree": 0}, "on_each_pair's_order": {"agree": 1, "disagree": 0}}, "HSE06-D3(BJ) against r²SCAN+rVV10": {"on_each_member's_sign": {"agree": 2, "disagree": 0}, "on_each_pair's_order": {"agree": 1, "disagree": 0}, "mean_difference": 0.135, "mean_absolute_difference_as_percent_of_the_mean_size": 6.2, "mean_absolute_difference_in_changes_between_members_as_percent_of_their_mean_size": 6.4}, "rev-vdW-DF2 against r²SCAN+rVV10": {"on_each_member's_sign": {"agree": 2, "disagree": 0}, "on_each_pair's_order": {"agree": 1, "disagree": 0}, "mean_difference": -0.435, "mean_absolute_difference_as_percent_of_the_mean_size": 20.1, "mean_absolute_difference_in_changes_between_members_as_percent_of_their_mean_size": 2.1}, "CCSD(T) on a cluster against r²SCAN+rVV10": {"on_each_member's_sign": {"agree": 2, "disagree": 0}, "on_each_pair's_order": {"agree": 1, "disagree": 0}, "mean_difference": 0.09, "mean_absolute_difference_as_percent_of_the_mean_size": 4.2, "mean_absolute_difference_in_changes_between_members_as_percent_of_their_mean_size": 4.3}, "RPBE against r²SCAN+rVV10": {"on_each_member's_sign": {"agree": 2, "disagree": 0}, "on_each_pair's_order": {"agree": 1, "disagree": 0}, "mean_difference": -0.68, "mean_absolute_difference_as_percent_of_the_mean_size": 31.4, "mean_absolute_difference_in_changes_between_members_as_percent_of_their_mean_size": 17.0}, "ωB97M-V on a cluster against r²SCAN+rVV10": {"on_each_member's_sign": {"agree": 2, "disagree": 0}, "on_each_pair's_order": {"agree": 1, "disagree": 0}, "mean_difference": 0.155, "mean_absolute_difference_as_percent_of_the_mean_size": 7.2, "mean_absolute_difference_in_changes_between_members_as_percent_of_their_mean_size": 14.9}}}, {"quantity": "the reaction energy, in eV", "methods_and_checks": ["Plane-wave PAW DFT on slabs in the DFT code, with no zero-point terms. A learned potential proposed the structures, r²SCAN+rVV10 converged them, and any other method is a single point on those. This sort of step missed our check against measurements. Against 6 measured barriers to the desorption of H₂ from Si, Ge and diamond, and of HCl and HBr from Ge, with zero-point terms added and the lowest of our mechanisms for each, r²SCAN+rVV10 was off by 0.33 eV on average (15% of their mean size), and too high in 4. On the same structures the error was 0.34 eV (15%) in HSE06-D3(BJ), 0.43 eV (19%) in rev-vdW-DF2, 0.49 eV (21%) in RPBE. Of 8 differences over 0.3 eV between those cases, r²SCAN+rVV10 had the right sign in 8, and was off by 0.63 eV (39%) on average. Most of the references rest on desorption peaks with an assumed prefactor, and are uncertain by about 15%. The largest misses, on diamond, are each for one mechanism. RPBE has no dispersion term, so can put a state that dispersion binds, as it does a large adsorbed molecule, far too high. The methods' agreement is therefore also counted without it. A value “on a cluster” is a hybrid's on the slab, corrected to the named method on a cluster that is cut from it, and so isn't independent of that hybrid's."], "members": [{"member": "at two bonded surface atoms (Ge–I and Ge–H)", "r²SCAN+rVV10": 2.4, "CCSD(T) on a cluster": 2.5, "HSE06-D3(BJ)": 2.52, "rev-vdW-DF2": 1.96, "RPBE": 1.49, "ωB97M-V on a cluster": 2.52}, {"member": "at two bonded surface atoms (Ge–I and Sn–H)", "r²SCAN+rVV10": 1.93, "CCSD(T) on a cluster": 2.01, "HSE06-D3(BJ)": 2.08, "rev-vdW-DF2": 1.5, "RPBE": 1.01, "ωB97M-V on a cluster": 2.12}], "agreement": {"margin": 0.03, "all methods but CCSD(T) on a cluster and RPBE and ωB97M-V on a cluster": {"on_each_member's_sign": {"agree": 2, "disagree": 0}, "on_each_pair's_order": {"agree": 1, "disagree": 0}}, "all methods": {"on_each_member's_sign": {"agree": 2, "disagree": 0}, "on_each_pair's_order": {"agree": 1, "disagree": 0}}, "HSE06-D3(BJ) against r²SCAN+rVV10": {"on_each_member's_sign": {"agree": 2, "disagree": 0}, "on_each_pair's_order": {"agree": 1, "disagree": 0}, "mean_difference": 0.135, "mean_absolute_difference_as_percent_of_the_mean_size": 6.2, "mean_absolute_difference_in_changes_between_members_as_percent_of_their_mean_size": 6.4}, "rev-vdW-DF2 against r²SCAN+rVV10": {"on_each_member's_sign": {"agree": 2, "disagree": 0}, "on_each_pair's_order": {"agree": 1, "disagree": 0}, "mean_difference": -0.435, "mean_absolute_difference_as_percent_of_the_mean_size": 20.1, "mean_absolute_difference_in_changes_between_members_as_percent_of_their_mean_size": 2.1}, "CCSD(T) on a cluster against r²SCAN+rVV10": {"on_each_member's_sign": {"agree": 2, "disagree": 0}, "on_each_pair's_order": {"agree": 1, "disagree": 0}, "mean_difference": 0.09, "mean_absolute_difference_as_percent_of_the_mean_size": 4.2, "mean_absolute_difference_in_changes_between_members_as_percent_of_their_mean_size": 4.3}, "RPBE against r²SCAN+rVV10": {"on_each_member's_sign": {"agree": 2, "disagree": 0}, "on_each_pair's_order": {"agree": 1, "disagree": 0}, "mean_difference": -0.915, "mean_absolute_difference_as_percent_of_the_mean_size": 42.3, "mean_absolute_difference_in_changes_between_members_as_percent_of_their_mean_size": 2.1}, "ωB97M-V on a cluster against r²SCAN+rVV10": {"on_each_member's_sign": {"agree": 2, "disagree": 0}, "on_each_pair's_order": {"agree": 1, "disagree": 0}, "mean_difference": 0.155, "mean_absolute_difference_as_percent_of_the_mean_size": 7.2, "mean_absolute_difference_in_changes_between_members_as_percent_of_their_mean_size": 14.9}}}]}